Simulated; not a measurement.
{"formula": "NaSH·H2O", "space_group": "C2/m", "property": "relaxed structure and formation energy", "method": {"name": "r²SCAN+rVV10", "program": "dft", "known_error": "On molecular and organic crystals with hydrogen in our tests, none with a Hubbard U, it put 14 formation energies 0.1 eV per atom below their measured enthalpies, and made volumes 5% too small, on average. Its competing phases and elements may have used any of our builds. Put on one zero, their energies agreed within 0.13 meV per atom in nine of ten, but about one magnetic run in fifty ended in another state."}, "notes": ["A learned potential took the relaxation's first steps, and DFT finished it. No distortion of lower symmetry was looked for, except any that an order of spins or orbitals brings, so the crystal may be unstable against one.", "The hull is built from a list of measured and predicted phases of these elements, in the same method. Most of those were relaxed by a learned potential and then loosely by DFT, which in a few left the potential's cell as it was.", "The formation energy leaves out zero-point energy, which matters with so much hydrogen.", "A label such as H1 counts that element's sites, in the structure's order.", "Our list of phases has no other structure of this formula, so none was compared.", "The gap in r²SCAN+rVV10 is typically 20 to 30% too narrow, by our tests."], "values": {"formation_energy_eV_per_atom": -0.938, "energy_above_hull_meV_per_atom": 9, "cohesive_energy_eV_per_atom": 3.28, "band_gap_eV": 4.0, "gap_is_direct": false, "least_direct_gap_eV": 4.05, "density_g_per_cm3": 1.42, "volume_Å3_per_atom": 14.42, "magnetic_order": "none", "dimensions_of_bonding": 1, "is_polar": false, "nearest_neighbours_Å": {"O–H": 0.99, "H–S": 1.35, "Na–O": 2.31}, "neighbours": {"Na": "2 O at 2.31 Å (116° apart) and 2 S at 2.79 Å [NaO₂S₂ tetrahedron, angles 99 to 116°]", "O": "2 H at 0.99 Å (104° apart) and 2 Na at 2.31 Å (Na–O–Na 116°)", "H1": "1 S at 1.35 Å, facing 1 S at 2.67 Å (S–H···S 153°)", "H2": "1 O at 0.99 Å, facing 1 S at 2.17 Å (O–H···S 172°)", "S": "1 H at 1.35 Å and 2 Na at 2.79 Å (Na–S–Na 81°)"}, "shortest_distances_of_other_pairs_Å": {"Na–Na": 3.62}, "lowest_mixture_of_other_formulas": [{"formula": "Na2S·9H2O", "space_group": "P4_322", "share_of_atoms": 0.556, "formation_energy_eV_per_atom": -1.112}, {"formula": "NaSH", "space_group": "P2_1/m", "share_of_atoms": 0.389, "formation_energy_eV_per_atom": -0.82, "structure_is_from": "the Materials Project"}, {"formula": "H2S", "space_group": "Pbcm", "share_of_atoms": 0.056, "formation_energy_eV_per_atom": -0.175, "structure_is_from": "the Materials Project"}], "energy_above_that_mixture_meV_per_atom": 9}, "structure": {"cell": {"a": 9.099, "b": 9.929, "c": 3.915, "beta": 101.89}, "sites": [["Na", "4g", 0, 0.1825, 0], ["O", "4h", 0, 0.3058, 0.5], ["H", "4i", 0.2843, 0, 0.8486], ["H", "8j", 0.0854, 0.3669, 0.5874], ["S", "4i", 0.237, 0, 0.1526]], "relaxed_in": "r²SCAN+rVV10", "before_relaxation": {"source": "a calculated one, made by putting other elements into a structure from the Materials Project or the Crystallography Open Database and relaxing it with the learned potential PET-OMat", "space_group": "C2/m", "cell": {"a": 9.439, "b": 10.59, "c": 3.937, "beta": 109.75}, "sites": [["Na", "4g", 0, 0.1756, 0], ["O", "4h", 0, 0.301, 0.5], ["H", "4i", 0.2654, 0, 0.8731], ["H", "8j", 0.088, 0.3601, 0.5911], ["S", "4i", 0.2369, 0, 0.1877]]}}, "notes_on_the_results": {"notes": ["Through its 2 O and 2 S, Na shares an edge with 1 Na, and corners with 2 Na (Na–O–Na 116°).", "The strongest bonds, judged by their lengths, form chains, and the shortest contact between those is H–S at 2.17 Å. Between atoms other than H it is O–S at 3.15 Å.", "The formation energy is relative to bcc Na, O₂ molecules, H₂ molecules and orthorhombic S₈.", "No moments survive from a start with parallel spins.", "The band gap is indirect, from a point near k = (0.47, 0, 0.45) to Γ. The least direct gap lies at Γ. Here k is in the reciprocal axes of the conventional cell."]}, "run_times": {"relaxation_and_ground_state": ["r²SCAN+rVV10 single point (12 atoms, 75 k-points, spin-polarised): 10 s on 4 vCPUs (Intel Xeon).", "r²SCAN+rVV10 relaxation, 3 runs (12 atoms): from 7 s (75 k-points, 2 steps) to 34 s (75 k-points, 11 steps) on 16 vCPUs (Intel Xeon), summing to 49 s.", "r²SCAN+rVV10 single point with band energies (12 atoms, 75 k-points, bands at 129 k-points): 6 s on 16 vCPUs (Intel Xeon).", "r²SCAN+rVV10 single point with band energies (12 atoms, 75 k-points, bands at 15 k-points): 9 s on 4 vCPUs (Intel Xeon).", "Together these used 16 vCPU-minutes."]}}